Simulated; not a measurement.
{"formula": "Na2Ca2US6", "space_group": "C2/m", "property": "refractive index and optical absorption", "method": {"name": "r²SCAN+rVV10 by independent particles, moved to HSE06's gap, without excitons, local fields, phonons or spin–orbit coupling", "program": "dft", "known_error": "In our tests on 54 crystals with direct gaps over 1.2 eV, it missed the refractive index measured below the gap by 3% on average, while Abbe numbers were about a quarter too high, and absorption near the edge was often only half the measured."}, "notes": ["With an empty 5f shell, the real absorption can begin far under HSE06's gap. UO₃'s begins about 1 eV under it (Wei et al., Chem. Sci. 16, 6744, 2025), and uranyl salts absorb from 2.5 eV (Skrodzki et al., Sci. Rep. 8, 11629, 2018), though our HSE06 gives UO₂F₂ a gap of 5.0 eV. If p, d or f levels of uranium form a band edge, spin–orbit coupling mixes them, which can brighten a weak or forbidden transition, though not one that parity forbids, and can shrink the spread between polarisations. r²SCAN+rVV10 misplaces the f levels of uranium, so the transitions from or to them are unreliable.", "The onsets share the error of HSE06's gap. In our three tests on gaps that end in an empty f level, HSE06 without spin–orbit coupling lay 0 to 1.1 eV above the measured optical gap.", "Coordinates of k are in the reciprocal axes of the conventional cell.", "The remaining notes are on the crystal's structure and ground state.", "The gap in r²SCAN+rVV10 is typically 20 to 30% too narrow, by our tests.", "With spin–orbit coupling a gap in r²SCAN+rVV10 is usually too narrow, so it needn't be nearer the real one than the gap without."], "caution": "Some of these results are doubtful; see the notes after them.", "structure": {"cell": {"a": 6.969, "b": 11.788, "c": 6.889, "beta": 109.86}, "sites": [["Na", "4g", 0, 0.1735, 0], ["Ca", "4h", 0, 0.3353, 0.5], ["U", "2c", 0, 0, 0.5], ["S", "4i", 0.2254, 0, 0.2757], ["S", "8j", 0.2286, 0.1547, 0.7268]], "relaxed_in": "r²SCAN+rVV10", "starting_structure": "a calculated one from the Alexandria database"}, "values": {"refractive_index_at_long_wavelengths": 2.26, "electronic_permittivity": 5.09, "refractive_index_at_589_nm": 2.44, "refractive_index_at_589_nm_by_polarisation": {"nearly perpendicular to the ab plane": 2.34, "at 8° from a": 2.46, "along b": 2.52}, "birefringence_at_long_wavelengths": 0.12, "birefringence_at_589_nm": 0.172, "abbe_number": null, "onset_of_direct_absorption_at_1_per_μm_eV": 2.79, "onset_above_band_gap_eV": 0.36, "onset_of_direct_absorption_at_10_per_μm_eV": 2.93, "direct_absorption_at_589_nm_per_μm": 0, "efficiency_of_an_ideal_solar_cell_0.5_μm_thick_by_direct_absorption_percent": 9.2}, "ground_state": {"method": "r²SCAN+rVV10", "program": "dft", "energy_above_hull_meV_per_atom": 71, "magnetic_order": "none"}, "notes_on_the_results": {"notes": ["Every transition is moved up by 1.18 eV, which makes the least direct gap 2.43 eV, as in HSE06. That is also its band gap, to within 0.02 eV.", "The transition across r²SCAN+rVV10's least direct gap, at the zone-boundary point k = (0.5, 0.5, −0.5), is weak: its Kane energy 2|p|²/m is 0.01 eV, as a mean over polarisations. No transition at that point up to 3.0 eV higher has a mean Kane energy of 1 eV.", "Direct absorption that is under 1 per μm, but can still matter in a thick piece, begins at the least direct gap of 2.43 eV.", "Some polarisation reaches 1 per μm at 2.45 eV, and at 2.88 eV all of them do, a spread of 0.44 eV. The first polarisation lies nearly perpendicular to the bc plane and the last at 22° from c, 76° apart. In between, the strongest absorption falls back to 0.36 per μm, at 2.74 eV.", "Up to 9 eV, the mean ε₂, smoothed by 0.1 eV, has 5 peaks, of which the lowest in energy and the most prominent are 4.6 at 3.4 eV, 3.8 at 3.9 eV, 6.3 at 5.6 eV and 4.0 at 6.7 eV.", "The mean index rises by 0.2149 from 656 to 486 nm, for an Abbe number of 6.7, which doesn't count, since the crystal absorbs at or near those wavelengths.", "Sunlight (AM1.5G) offers 7.2 mA/cm² above the band gap of 2.42 eV, of which a film 500 nm thick on a mirror, with no reflection at its front, absorbs 4.7. With only the radiative loss of a perfect absorber with that gap, a film's efficiency would be 9.2%.", "Spin–orbit coupling, which is left out, narrows the least direct gap by 0.16 eV, and may move the onsets by as much."]}, "run_times": {"this_property": ["HSE06 single point with band energies (11 atoms, 63 k-points, bands at 5 k-points): 3.4 min on 16 vCPUs (Intel Xeon).", "r²SCAN+rVV10 single point with independent-particle optics (11 atoms, 4×4×4 k-mesh, 116 bands, k·p interpolation between the k-points): 1.9 min on 4 vCPUs (Intel Xeon).", "r²SCAN+rVV10 single point with independent-particle optics (11 atoms, 4×4×4 k-mesh, 1 k-point for the optics, 39 empty bands): 57 s on 4 vCPUs (Intel Xeon).", "Together these used 65 vCPU-minutes."]}}